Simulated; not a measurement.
{"fragment": "cyclo[C(CH3)CH2CH2CH2CH2]", "formula": "C6H11", "face": "HfN(100)", "about": "Part of a network of reactions for the thermal atomic layer deposition of HfN on itself. The slab was cut from the crystal at rev-vdW-DF2's lattice (a = 4.529 Å), and is 6.9 Å thick, with its lowest 50% of atoms held and Hf and N outermost. In rev-vdW-DF2 it had the lowest surface energy of 6 endings with the film's own formula, of 6 low-index faces that aren't polar, each in its smallest cell. In rev-vdW-DF2's tests of this slab with Cl, CO and an adatom, a finer k-mesh than the energies' moved an energy of adsorption by up to 0.02 eV (1.1%), a wider cell (where the site was the same) by 0.01 eV (0.6%), and more held layers by 0.07 eV (3.0%), where the percentages are of those energies' mean size. Its low work function can bring the program's warning of density in the vacuum, but 7.5 Å more vacuum moved the energies of NH₃, NH₂ and Br by at most 0.001 eV (0.1% of their binding). Vibrations are taken on a rigid slab, so by the reduced mass the stretch of a bond to one of its N, other than H's, can be a quarter or more too low.", "method": "Plane-wave PAW DFT. rev-vdW-DF2 made the structures and vibrations, from starts that learned potentials proposed, and r²SCAN+rVV10, optB88-vdW and RPBE are single points on those structures. optB88-vdW is close kin to rev-vdW-DF2, so their agreement shows little, and RPBE has no dispersion, so it binds large fragments too weakly. A star marks what is adsorbed. Each fragment is alone in its cell on a clean face, where a film that grows is crowded and rough. Energies are electronic, with no zero-point energy unless they say so. The slab is Hf40N40, with its lowest 40 atoms held, in a cell of 1.03 nm² by 25 Å, with a dipole correction. Its k-mesh is 2×2 shifted for structures and 3×3 for energies, which are extrapolated from a Gaussian smearing of 0.2 eV. Each energy had a search for lower electronic states. rev-vdW-DF2's also tested for a magnet, and the other methods have spin only where it found one. Free molecules and solids were relaxed in rev-vdW-DF2 too, in cells and meshes of their own, and each method has one cutoff for them and the slab. Atoms count as bonded within 1.22 times the sum of their covalent radii plus 0.1 Å, and hollows of different stacking aren't told apart. Wavenumbers are with the slab held still, so by the reduced mass the stretch of a bond to one of its atoms is too low, by up to about half where that atom is much the lighter.", "search": "The learned potential PET-MAD relaxed 112 starts, which were made by docking it at random sites. It then tried 96 changes to the lowest. Another learned potential relaxed 144 more starts. DFT relaxed 3 of the proposed structures.", "known_errors": ["Against 9 binding energies of H, O and small molecules on Ru, Rh and Ir, derived from measurements, the mean absolute error was 0.33 eV (29% of the mean size) in rev-vdW-DF2, 0.49 (43%) in r²SCAN+rVV10, 0.33 (29%) in optB88-vdW and 0.29 (25%) in RPBE. In rev-vdW-DF2, all of them were too strong. RPBE's error is mostly that of NH₃ and two alkanes, which it binds too weakly or not at all. In rev-vdW-DF2, 7 differences between them of over 0.2 eV (0.61 on average) were 25% off, and 100% had the right sign. So rev-vdW-DF2 missed our pass mark (0.2 eV and 25%, with differences under 50% off and 85% right in sign). Trends between faces are barely tested. No measured case had a halogen, a precursor or a large ligand, or was on Mo or a compound.", "A random 75 early fragments were searched again, about three times as hard and from another seed. In rev-vdW-DF2 that found a state over 0.1 eV lower (3% of a mean formation energy) in 6 of them, by at most 0.8 eV. The larger ones among them had had about 50 to 65 starts on PET-MAD, where later ones have 112."], "formation_energy_eV": {"reaction": "6 CH4(g) → cyclo[C(CH3)CH2CH2CH2CH2]* + 6.5 H2(g)", "rev-vdW-DF2": 3.63, "r²SCAN+rVV10": 3.91, "optB88-vdW": 3.45, "RPBE": 5.59, "range": "2.14 eV, 52% of their mean size (0.46 eV without RPBE)", "signs": "agree"}, "in_rev-vdW-DF2": {"bonded": "C to 1 Hf", "bonds_to_the_slab_Å": {"C5–Hf(s)": [2.37]}, "own_bonds_Å": {"C1–C5": 1.53, "C5–C6": 1.54, "C6–C9": 1.53, "C9–C12": 1.54, "C5–C15": 1.54, "C12–C15": 1.55}, "bader_charge_e": -0.71, "bader_charges_e": {"C1": 0.0, "C5": -0.33, "C6": 0.03, "C9": 0.05, "C12": 0.04, "C15": 0.04}, "work_function_eV": {"clean": 2.87, "with_it": 3.02}, "d_band_centre_of_the_bonded_atoms_when_clean_eV": 1.44, "largest_move_of_a_slab_atom_Å": 0.21, "wavenumbers_cm-1": "54 58 84 138 168 210 217 256 285 340 455 537 604 718 777 829 868 883 897 962 988 998 1011 1051 1102 1128 1130 1162 1198 1229 1246 1272 1282 1320 1394 1409 1417 1419 1432 1442 2720 2776 2797 2814 2835 2837 2902 2907 2958 2973 2988", "poses_and_their_eV_above_it_on_the_structures_mesh": [["C to 1 Hf", 0.0], ["C to 1 Hf", 0.13]], "structure_Å": "C1 0.00 0.00 2.85; H2 -0.19 0.10 3.94; H3 -0.87 0.49 2.36; H4 0.90 0.59 2.61; C5 0.14 -1.47 2.43; C6 1.30 -2.13 3.21; H7 1.29 -1.79 4.27; H8 2.30 -1.90 2.81; C9 0.99 -3.63 3.19; H10 1.37 -4.08 2.24; H11 1.48 -4.19 3.99; C12 -0.56 -3.71 3.25; H13 -0.89 -4.05 4.24; H14 -0.94 -4.45 2.52; C15 -1.06 -2.28 2.95; H16 -1.46 -1.83 3.88; H17 -1.94 -2.29 2.25; Hf(s) 0.39 -1.57 0.07"}, "run_times": ["a search for a fragment's poses with the learned potential PET-MAD (97 atoms): 673 s on 16 vCPUs (Intel Xeon).", "relaxations with a learned potential, and not DFT (97 atoms): 21 s on one shared H100.", "rev-vdW-DF2 relaxation of a slab, 4 runs (80 to 97 atoms): 41 to 290 s each on 16 vCPUs (AMD EPYC, Intel Xeon).", "rev-vdW-DF2 single point on a slab, with a search for lower electronic states, 3 runs (80 to 97 atoms): 50 to 641 s each on 16 vCPUs (AMD EPYC, Intel Xeon).", "r²SCAN+rVV10 single point on a slab, with a search for lower electronic states, 2 runs (80 to 97 atoms): 185 to 325 s each on 16 vCPUs (AMD EPYC).", "optB88-vdW single point on a slab, with a search for lower electronic states, 2 runs (80 to 97 atoms): 68 to 223 s each on 16 vCPUs (AMD EPYC, Intel Xeon).", "RPBE single point on a slab, with a search for lower electronic states, 2 runs (80 to 97 atoms): 60 to 98 s each on 16 vCPUs (AMD EPYC).", "rev-vdW-DF2 force constants of an adsorbate by finite differences in the DFT code, 3 runs (97 atoms): 728 to 790 s each on 16 vCPUs (AMD EPYC, Intel Xeon)."]}